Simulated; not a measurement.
{"formula": "MgTi2", "space_group": "Cmcm", "property": "orbital make-up of the electronic states", "method": {"name": "r²SCAN, with Löwdin's projections of the states", "program": "our DFT code", "known_error": "In our tests on 61 crystals, our DFT code and VASP agreed within 0.05 eV on a centre and 1 point on a share nine times in ten, but another choice of orbitals often changes a share by 10 to 60% of itself, and typically moves a centre by 0.1 eV, or by 0.3 for an early metal's d and 0.7 for a metal's p."}, "notes": ["Our DFT code projects the states on free atoms' orbitals, made orthogonal by Löwdin's method, and our own script averages over energy, so counts and shares are approximate.", "A shell's centre is the mean energy of the middle 80% of its filled states, over all its element's atoms, and its marks are the means around their 10% and 90% points. Its count includes its share of the bonds, so a formally empty shell has one too.", "Energies are from the Fermi level, and states are counted down to −17 eV. A shell may have gaps between its marks, so its centre is a mean and needn't be a level. Weight in a distant band can pull a mark far out, and the centre too.", "Densities of states are of both spins, and are converged to about 5%, except beside narrow peaks and in dips. Those at the Fermi level are averaged over about 0.1 eV, so beside a steep edge they take in its tail.", "The rest of the states lies in shells that aren't named, such as most elements' outer s, or in no orbital, as between the atoms. Most metals' empty p shells aren't projected on, so their neighbours' counts and shares take in part of that weight.", "The remaining notes are on the crystal's structure and ground state.", "r²SCAN can give a metal moments that are too large, or that the real one lacks, and can choose the wrong order."], "caution": "The crystal's structure or ground state is in some doubt; see the notes after the results.", "structure": {"cell": {"a": 2.877, "b": 16.264, "c": 4.829}, "sites": [["Mg", "4c", 0, 0.0507, 0.25], ["Ti", "4c", 0, 0.3709, 0.25], ["Ti", "4c", 0, 0.7212, 0.25]], "relaxed_in": "r²SCAN", "starting_structure": "a calculated one from the Open Quantum Materials Database"}, "values": {"filled_shells": {"Ti 3d": {"electrons_per_atom": 3.0, "centre_eV": -1.17, "lower_mark_eV": -2.4, "upper_mark_eV": -0.4}}, "states_at_the_fermi_level_per_eV_per_atom": 0.44, "mean_states_per_eV_per_atom_in_ranges_from_the_fermi_level": {"−1.5 to 0 eV": 1.14, "−0.3 to 0 eV": 0.62, "0 to 0.3 eV": 0.6, "0 to 1.5 eV": 1.18}, "shares_at_the_fermi_level_percent": {"Ti 3d": 83, "the rest": 17}, "states_at_the_fermi_level_per_eV_per_atom_of_its_element": {"Ti 3d": 0.55}}, "ground_state": {"method": "r²SCAN", "program": "our DFT code", "energy_above_hull_meV_per_atom": 71, "magnetic_order": "antiferromagnetic"}, "notes_on_the_results": {"notes": ["Within 1.5 eV of the Fermi level the density of states, per eV and atom and averaged over about 0.1 eV, is highest (1.67) at +1.45 eV. Within 1.5 eV of the Fermi level it is lowest (0.44) at the Fermi level.", "The remaining notes are on the crystal's structure and ground state.", "Another structure of this formula, one built by analogy with a form of Ti₂Zn, in space group I4/mmm, lies 39 meV per atom below the crystal.", "In its magnetic order, a distortion shifts atoms by up to 0.02 Å, which is averaged out in the structure that is given."]}, "run_times": {"this_property": ["Our DFT code, r²SCAN single point with density of states (12 atoms, 676 k-points, 3,703-point k-mesh for the density of states, spin-polarised): 3.4 min on 16 vCPUs (Intel Xeon)."]}}